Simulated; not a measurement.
{"formula": "CaMg2In3", "space_group": "P6_3/mmc", "property": "plasma frequency and Fermi velocity", "method": {"name": "r²SCAN", "program": "The DFT code and BoltzTraP2 26.3.1", "known_error": "In our tests on 28 metals, its plasma frequencies missed the measured ones by 13% in the median and were mostly too high, most of all in the magnets Fe and FeSn, at 1.7 and 2.6 times the measured."}, "notes": ["BoltzTraP2 interpolated the bands from 1016 irreducible k-points. The sums over the Fermi surface are at 300 K, without spin–orbit coupling. The plasma frequency is Drude's, unscreened. All electrons are taken to have one mean free path λ, which isn't calculated. Correlations that make electrons heavier are left out."], "values": {"plasma_frequency_eV": 4.47, "rms_fermi_velocity_1e5_m_per_s": 7.26, "resistivity_times_mean_free_path_1e-16_ohm_m2": 19.5, "lowest_plasma_frequency_eV": 3.74, "highest_plasma_frequency_eV": 4.79, "resistivity_times_mean_free_path_along_best_axis_1e-16_ohm_m2": 17.7, "resistivity_times_mean_free_path_along_worst_axis_1e-16_ohm_m2": 24.5}, "structure": {"cell": {"a": 5.111, "c": 13.345}, "sites": [["Ca", "2b", 0, 0, 0.25], ["Mg", "4f", "1/3", "2/3", 0.0927], ["In", "2a", 0, 0, 0], ["In", "4f", "1/3", "2/3", 0.6388]], "relaxed_in": "r²SCAN", "starting_structure": "a calculated one from the Alexandria database"}, "ground_state": {"method": "r²SCAN", "program": "dft", "energy_above_hull_meV_per_atom": 89, "magnetic_order": "none"}, "notes_on_the_results": {"notes": ["The plasma frequency is 4.79 eV in the ab plane and 3.74 along c, with a root mean square of 4.47. On their own k-mesh, these sums have 0.36 states per eV and atom at the Fermi level.", "The resistivity times λ is 17.7 × 10⁻¹⁶ Ω m² in the ab plane and 24.5 along c, with a harmonic mean of 19.5."]}, "run_times": {"this_property": ["r²SCAN single point with band energies (12 atoms, 192 k-points, bands at 36 k-points): 19 s on 4 vCPUs (AMD EPYC).", "r²SCAN single point with band energies, 8 runs (12 atoms, 192 k-points): from 10 s (bands at 148 k-points) to 38 s (bands at 1,016 k-points) on 16 vCPUs (AMD EPYC), summing to 2.6 min.", "BoltzTraP2, band interpolation and Boltzmann transport, 5 runs (12 atoms, 9 bands): from 5 s (36 irreducible k-points) to 16 s (1,016 irreducible k-points) on 4 vCPUs (AMD EPYC), summing to 43 s.", "Together these used 46 vCPU-minutes."]}}